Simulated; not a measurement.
{"formula": "Ba2In2Se5", "space_group": "Pbca", "property": "relaxed structure and ground state", "method": {"name": "BEEF-vdW", "program": "VASP 6.6.1", "in_general": "The crystal is relaxed with density functional theory in VASP, a plane-wave PAW code, using BEEF-vdW, a nonlocal van der Waals functional that was trained on molecules, solids and surfaces, with spin. DFT starts from a learned potential's guess (PET-MAD or PET-OMat) where that lies near the starting structure, and from the starting structure too where the guess goes far. A few collinear magnetic orders are tried wherever a moment survives, and the relaxation keeps the starting symmetry unless such an order lowers it. All this is at 0 K, for perfectly ordered crystals, without zero-point energy, spin–orbit coupling or a Hubbard U. VASP gives the energies, forces and stresses, and our own optimiser moves the atoms and the cell, with the stress corrected for the finite cutoff."}, "values": {"volume_Å3_per_atom": 32.9, "density_g_per_cm3": 5.04, "formation_energy_eV_per_atom": -1.308, "band_gap_eV": 1.4, "least_direct_gap_eV": 1.4, "magnetic_order": "none"}, "structure": {"cell": {"a": 12.537, "b": 13.977, "c": 13.518}, "sites": [["Ba", "8c", 0.002, 0.1941, 0.0266], ["Ba", "8c", 0.2509, 0.6887, 0.7476], ["In", "8c", 0.0591, 0.5516, 0.1989], ["In", "8c", 0.2265, 0.0294, 0.4667], ["Se", "8c", 0.0043, 0.7279, 0.2211], ["Se", "8c", 0.0694, 0.5716, 0.8903], ["Se", "8c", 0.0902, 0.0247, 0.8796], ["Se", "8c", 0.2371, 0.0402, 0.1463], ["Se", "8c", 0.2401, 0.2136, 0.4899]], "relaxed_in": "BEEF-vdW", "starting_structure": "a measured one from the Crystallography Open Database", "before_relaxation": {"space_group": "Pbca", "cell": {"a": 12.225, "b": 13.657, "c": 13.182}, "sites": [["Ba", "8c", 0.0049, 0.1926, 0.0299], ["Ba", "8c", 0.2496, 0.6904, 0.744], ["In", "8c", 0.0602, 0.5511, 0.1957], ["In", "8c", 0.2281, 0.0267, 0.4651], ["Se", "8c", 0.0022, 0.7264, 0.2174], ["Se", "8c", 0.0675, 0.5734, 0.8928], ["Se", "8c", 0.0906, 0.0261, 0.876], ["Se", "8c", 0.2334, 0.0431, 0.1449], ["Se", "8c", 0.2403, 0.2113, 0.4874]]}}, "measured": ["Measured at an unlisted temperature: a = 12.225 Å, b = 13.657 Å and c = 13.182 Å (Eisenmann and Hofmann, Zeitschrift für anorganische und allgemeine Chemie 580, 151, 1990; COD 1539701). The relaxed volume is 7.6% larger. In the measured cell, the relaxed fractional coordinates put every atom within 0.07 Å of its measured place."], "notes_on_the_results": {"notes": ["Relaxed Ba₂In₂Se₅: space group Pbca, 72 atoms in the primitive cell, 32.90 Å³ per atom, 5.04 g/cm³", "Neighbours: Ba1 has 8 Se at 3.28 to 3.99 Å. Ba2 has 8 Se (7 at 3.32 to 3.55 and 1 at 4.03 Å) [1 more Se at 4.70 Å]. In1 and In2 have 4 Se at 2.58 to 2.69 Å [InSe₄, with angles of 95 to 129°]. Se1 and Se5 have 1 In at 2.58 to 2.60 Å and 4 Ba at 3.29 to 3.55 Å. Se2 has 2 In at 2.63 and 2.65 Å (107° apart) and 2 Ba at 3.40 and 3.58 Å. Se3 has 2 In at 2.69 Å (114° apart) and 3 Ba (1 at 3.28, 1 at 3.51 and 1 at 3.52 Å). Se4 has 2 In at 2.65 and 2.66 Å (96° apart) and 3 Ba (1 at 3.48, 1 at 3.99 and 1 at 4.03 Å). The shortest In–In distance is 3.94 Å.", "Formation energy: −1.308 eV per atom, from bcc Ba (space group Im-3m), tetragonal In (space group I4/mmm) and trigonal Se (space group P3_121).", "Magnetism: no moments survive from a start with parallel spins.", "Band gap (BEEF-vdW): 1.40 eV, direct, at Γ."]}, "run_times": {"this_calculation": ["The learned potential PET-MAD, first guess at the structure, which DFT may not use (72 atoms): 16 s on 4 vCPUs (Intel Xeon).", "VASP, BEEF-vdW single point, 2 runs (72 atoms): 17 min (2 k-points, spin-polarised, light settings) and 1.8 h (3×3×3 k-mesh) on 32 vCPUs (AMD EPYC).", "The learned potential PET-OMat, finite-difference Hessian to precondition DFT's relaxation (72 atoms): 23 s on 4 vCPUs (Intel Xeon).", "VASP, BEEF-vdW relaxation (72 atoms, 2 k-points, 4 steps): 72 min on 32 vCPUs (AMD EPYC).", "VASP, BEEF-vdW single point with band energies (72 atoms, 4 k-points, bands at 55 k-points): 5.3 h on 32 vCPUs (AMD EPYC).", "Together these used 276 vCPU-hours."]}}